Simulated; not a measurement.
{"formula": "LaRh2B2", "space_group": "I4/mmm", "property": "Bader charges", "method": {"name": "r²SCAN, with Bader's analysis of the density", "program": "our DFT code", "known_error": "In our tests on over 100 crystals, our DFT code's and VASP's mean charges of an element differed by 0.01 e in the median, and by about 0.3 e at most, in perchlorates, where our DFT code's match a calculation with all the electrons."}, "notes": ["A Bader charge is not an oxidation state: in a salt it's usually smaller, and in an alloy it also counts how the atoms share the space.", "Our own script averages the atoms' charges, and gives any maximum of the density on a bond between two like atoms of a non-metal or metalloid to those atoms.", "Electrons between the atoms, as in an electride, count as an atom's unless the density has a maximum there."], "caution": "The crystal's structure or ground state is in some doubt; see the notes after the results.", "values": {"mean_charges_e": {"La": 1.63, "Rh": -0.51, "B": -0.3}, "mean_basin_volumes_Å3": {"La": 21.1, "Rh": 16.4, "B": 11.4}}, "structure": {"cell": {"a": 3.854, "c": 10.331}, "sites": [["La", "2a", 0, 0, 0], ["Rh", "4d", 0, 0.5, 0.25], ["B", "4e", 0, 0, 0.3375]], "relaxed_in": "r²SCAN", "starting_structure": "a calculated one from the Alexandria database"}, "ground_state": {"method": "r²SCAN", "program": "our DFT code", "energy_above_hull_meV_per_atom": 36, "magnetic_order": "none"}, "notes_on_the_results": {"notes": ["The remaining notes are on the crystal's structure and ground state.", "The crystal lies 36 meV per atom above another structure of this formula, one from OQMD in space group Fddd."]}, "run_times": {"this_property": ["Our DFT code, r²SCAN single point with Bader charges (5 atoms, 1,125 k-points): 15 s on 4 vCPUs (AMD EPYC)."]}}